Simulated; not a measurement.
{"formula": "C", "space_group": "Fmmm", "property": "one free layer's structure and bands, and the energy to peel it off the crystal", "method": {"name": "r²SCAN+rVV10", "program": "dft", "known_error": "In our tests its exfoliation energies lay within the wide scatter of measurements for three crystals and 35% under the one measurement for a fourth, and of gapless layers only graphene has been compared, whose work function it put 0.3 eV too low."}, "notes": ["The layer's values leave out spin–orbit coupling.", "The shortest contact between the crystal's layers is C–C.", "The layer was relaxed with about 14 Å of vacuum between its images, keeping its symmetry, and wasn't tested for distortions or unstable vibrations. Its cell is converged to about 0.3% by its stress, with any steps made between relaxations in fixed cells.", "The space group and the ground state are the bulk crystal's, as are the sizes of the errors in the later notes, though their warnings about the method hold for the layer too."], "caution": "Some of these results are doubtful; see the notes after them.", "structure": {"free_layer": {"layer_group_in_its_standard_setting": "p6/mmm", "cell": {"a": 2.455, "b": 2.455, "gamma": 120.0}, "columns": ["element", "x", "y", "height_Å"], "atoms": [["C", 0.3333, 0.6667, 0.0], ["C", 0.6667, 0.3333, 0.0]], "relaxed_in": "r²SCAN+rVV10"}, "bulk_crystal": {"cell": {"a": 2.456, "b": 4.251, "c": 6.738}, "sites": [["C", "8h", 0, 0.1667, 0]], "relaxed_in": "r²SCAN+rVV10", "starting_structure": "a calculated one from the Alexandria database"}}, "values": {"exfoliation_energy_meV_per_Å2": 21.8, "exfoliation_energy_meV_per_atom": 57, "exfoliation_energy_from_a_better_stacking_meV_per_Å2": 22.4, "layer_band_gap_eV": 0.0, "layer_work_function_eV": 4.26, "layer_magnetic_order": "none", "layer_thickness_between_outermost_nuclei_Å": 0.0, "layer_strain_when_freed_percent": 0.0, "layer_spacing_in_the_crystal_Å": 3.37, "shortest_contact_between_layers_Å": 3.44}, "ground_state": {"method": "r²SCAN+rVV10", "program": "dft", "energy_above_hull_meV_per_atom": 0, "magnetic_order": "none"}, "notes_on_the_results": {"notes": ["By an estimate from runs of rigid layers, the crystal would gain 0.7 meV/Å² by sliding its layers to another stacking.", "The layer's bands touch or nearly do, so in this method any gap is under 0.05 eV.", "The remaining notes are on the crystal's structure and ground state.", "The crystal's relaxation moved far from the starting structure."]}, "run_times": {"this_property": ["r²SCAN+rVV10 single point, 10 runs (2 atoms): from 4 s (169 k-points, cell with vacuum) to 24 s (9,680 k-points) on 4 vCPUs (AMD EPYC), summing to 2.6 min.", "r²SCAN+rVV10 single point, 4 runs (2 atoms, 9,680 k-points): 8 to 9 s each on 16 vCPUs (AMD EPYC), summing to 34 s.", "r²SCAN+rVV10 relaxation in a fixed cell, 2 runs (2 atoms, 484 k-points, cell with vacuum, 2 steps): 4 to 6 s each on 4 vCPUs (AMD EPYC).", "r²SCAN+rVV10 single point with band energies, 3 runs (2 atoms, 169 k-points, cell with vacuum): from 4 s (bands at 91 k-points) to 13 s (bands at 828 k-points) on 4 vCPUs (AMD EPYC), summing to 21 s.", "Together these used 22 vCPU-minutes."]}}